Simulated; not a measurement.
{"material": "amorphous La₀.₆Ga₀.₄O₁.₅ on GaN", "family": "amorphous insulators on GaN and silicon carbide", "design": {"channel": "GaN", "host": "La", "guest": "Ga", "share": 0.4, "nitrogen": 0}, "what": "one periodic stack of amorphous La₀.₆Ga₀.₄O₁.₅ and GaN(0001), with two interfaces", "formula": "Ga137La25H18N120O72", "method": "Quenched from the melt with the learned potential PET-MAD, and partly relaxed in r²SCAN with the channel's inner planes held. The barriers use this stack's line-up, HSE06 edges for the channel, and dielectric-dependent PBE0 edges for the vibrating glass. The channel is two mirrored halves, whose backs are capped with hydrogen and face each other across a gap.", "check_against_measurements": {"summary": "Barriers for holes were compared with 18 photoemission values from three groups, mostly of simple oxides on GaN. A change of insulator within one group's values was 0.63 eV off, against 1.03 eV for predicting no change, but among the metal oxides alone it was hardly better than predicting no change. Barriers for electrons failed the same check (1.6 eV off, no better than no change), and oxynitrides, the interface's own dipole and the other properties are unchecked.", "properties": {"barrier for holes": {"bar": "missed, with an error in a change of 0.63 eV, where 0.5 was allowed and predicting no change gives 1.03", "least_change_taken_as_resolved": "0.65 eV"}}, "failed": {"barrier for electrons": "an error in a change of 1.63 eV, against a bar of 0.50 and 1.60 for predicting no change"}}, "known_limit": "Against 12 measured cases on GaN and SiC, ten of this method's conduction edges were within about 0.8 eV, as often high as low. MgO's was about 3 eV too low, and that of an oxide of Al and Ti 1.5 eV too high. So a change in the barrier for electrons between insulators was no better than predicting none.", "caveats": ["By our own rule, a cell is partly crystallised if its cations' strongest Bragg peak is over half a perfect crystal's. Glassy ones have 0.15 to 0.4 of it, and some lie between.", "The hybrid's gaps of these glasses can miss those of real films by about 2 eV either way. Silica's is 9.9 eV against a measured 8.9 (Afanas'ev and Stesmans, 2000), and MgO's barriers on GaN are 2.3 eV for holes and 0.1 for electrons, against a measured 1.2 and 2.8 (Supardan and colleagues, 2019)."], "against_photoemission": "This very pair wasn't compared. In the check's La₂O₃ on GaN, the barrier for holes is 0.97 eV below one group's measured value. This design may miss by another amount.", "quench_ps": 13.8, "partly_crystallised": false, "strongest_bragg_peak_of_the_cations": 0.216, "barriers_ev": {"electrons": 1.536, "holes": 0.67}, "r2scan_gap_at_one_k_point_ev": 1.998, "largest_force_left_ev_angstrom": 0.618, "structure_from_learned_potential": {"lattice_angstrom": [[9.567, 5.524, 0.0], [-9.567, 5.524, 0.0], [0.0, 0.0, 46.949]], "sites_fractional": [["Ga", 0.0046, 0.5022, 0.5987], ["Ga", 0.1704, 0.837, 0.6005], ["Ga", 0.003, 0.0073, 0.5992], ["Ga", 0.172, 0.3373, 0.5943], ["Ga", 0.3365, 0.6697, 0.5992], ["Ga", 0.3346, 0.167, 0.5942], ["Ga", 0.5031, 0.4997, 0.5946], ["Ga", 0.6721, 0.8361, 0.5966], ["Ga", 0.5062, 0.0058, 0.5978], ["Ga", 0.6675, 0.3361, 0.5985], ["Ga", 0.8363, 0.6653, 0.5994], ["Ga", 0.8306, 0.1649, 0.5959], ["N", 0.1706, 0.6705, 0.5857], ["N", 0.3355, 0.9989, 0.5843], ["N", 0.1681, 0.1679, 0.5827], ["N", 0.338, 0.507, 0.5829], ["N", 0.5026, 0.8365, 0.585], ["N", 0.5024, 0.3334, 0.5828], ["N", 0.6719, 0.6672, 0.5837], ["N", 0.8358, 0.0012, 0.5831], ["N", 0.6674, 0.171, 0.5833], ["N", 0.8375, 0.5009, 0.5845], ["N", 0.0035, 0.8367, 0.5863], ["N", 0.0013, 0.3346, 0.5843], ["Ga", 0.1673, 0.6675, 0.5431], ["Ga", 0.3333, 0.9986, 0.5424], ["Ga", 0.1659, 0.1659, 0.5415], ["Ga", 0.3342, 0.5018, 0.5416], ["Ga", 0.5001, 0.8336, 0.5427], ["Ga", 0.501, 0.3334, 0.5415], ["Ga", 0.6684, 0.6671, 0.5421], ["Ga", 0.834, 1.0, 0.542], ["Ga", 0.6663, 0.1674, 0.5421], ["Ga", 0.8338, 0.5002, 0.5428], ["Ga", 0.0006, 0.8338, 0.5436], ["Ga", 0.9996, 0.3339, 0.5422], ["N", 0.0, 0.5, 0.5287], ["N", 0.1667, 0.8333, 0.5287], ["N", 0.0, 0.0, 0.5287], ["N", 0.1667, 0.3333, 0.5287], ["N", 0.3333, 0.6667, 0.5287], ["N", 0.3333, 0.1667, 0.5287], ["N", 0.5, 0.5, 0.5287], ["N", 0.6667, 0.8333, 0.5287], ["N", 0.5, 0.0, 0.5287], ["N", 0.6667, 0.3333, 0.5287], ["N", 0.8333, 0.6667, 0.5287], ["N", 0.8333, 0.1667, 0.5287], ["Ga", 0.0, 0.5, 0.487], ["Ga", 0.1667, 0.8333, 0.487], ["Ga", 0.0, 0.0, 0.487], ["Ga", 0.1667, 0.3333, 0.487], ["Ga", 0.3333, 0.6667, 0.487], ["Ga", 0.3333, 0.1667, 0.487], ["Ga", 0.5, 0.5, 0.487], ["Ga", 0.6667, 0.8333, 0.487], ["Ga", 0.5, 0.0, 0.487], ["Ga", 0.6667, 0.3333, 0.487], ["Ga", 0.8333, 0.6667, 0.487], ["Ga", 0.8333, 0.1667, 0.487], ["N", 0.1667, 0.6667, 0.4733], ["N", 0.3333, 1.0, 0.4733], ["N", 0.1667, 0.1667, 0.4733], ["N", 0.3333, 0.5, 0.4733], ["N", 0.5, 0.8333, 0.4733], ["N", 0.5, 0.3333, 0.4733], ["N", 0.6667, 0.6667, 0.4733], ["N", 0.8333, 1.0, 0.4733], ["N", 0.6667, 0.1667, 0.4733], ["N", 0.8333, 0.5, 0.4733], ["N", 0.0, 0.8333, 0.4733], ["N", 1.0, 0.3333, 0.4733], ["Ga", 0.1667, 0.6667, 0.4317], ["Ga", 0.3333, 1.0, 0.4317], ["Ga", 0.1667, 0.1667, 0.4317], ["Ga", 0.3333, 0.5, 0.4317], ["Ga", 0.5, 0.8333, 0.4317], ["Ga", 0.5, 0.3333, 0.4317], ["Ga", 0.6667, 0.6667, 0.4317], ["Ga", 0.8333, 1.0, 0.4317], ["Ga", 0.6667, 0.1667, 0.4317], ["Ga", 0.8333, 0.5, 0.4317], ["Ga", 0.0, 0.8333, 0.4317], ["Ga", 1.0, 0.3333, 0.4317], ["N", 0.0, 0.5, 0.418], ["N", 0.1667, 0.8333, 0.418], ["N", 0.0, 0.0, 0.418], ["N", 0.1667, 0.3333, 0.418], ["N", 0.3333, 0.6667, 0.418], ["N", 0.3333, 0.1667, 0.418], ["N", 0.5, 0.5, 0.418], ["N", 0.6667, 0.8333, 0.418], ["N", 0.5, 0.0, 0.418], ["N", 0.6667, 0.3333, 0.418], ["N", 0.8333, 0.6667, 0.418], ["N", 0.8333, 0.1667, 0.418], ["Ga", 0.0, 0.5, 0.3763], ["Ga", 0.1667, 0.8333, 0.3763], ["Ga", 0.0, 0.0, 0.3763], ["Ga", 0.1667, 0.3333, 0.3763], ["Ga", 0.3333, 0.6667, 0.3763], ["Ga", 0.3333, 0.1667, 0.3763], ["Ga", 0.5, 0.5, 0.3763], ["Ga", 0.6667, 0.8333, 0.3763], ["Ga", 0.5, 0.0, 0.3763], ["Ga", 0.6667, 0.3333, 0.3763], ["Ga", 0.8333, 0.6667, 0.3763], ["Ga", 0.8333, 0.1667, 0.3763], ["N", 0.1667, 0.6667, 0.3627], ["N", 0.3333, 1.0, 0.3627], ["N", 0.1667, 0.1667, 0.3627], ["N", 0.3333, 0.5, 0.3627], ["N", 0.5, 0.8333, 0.3627], ["N", 0.5, 0.3333, 0.3627], ["N", 0.6667, 0.6667, 0.3627], ["N", 0.8333, 1.0, 0.3627], ["N", 0.6667, 0.1667, 0.3627], ["N", 0.8333, 0.5, 0.3627], ["N", 0.0, 0.8333, 0.3627], ["N", 1.0, 0.3333, 0.3627], ["H", 0.3333, 1.0, 0.341], ["H", 0.1667, 0.1667, 0.341], ["H", 0.3333, 0.5, 0.341], ["H", 0.5, 0.8333, 0.341], ["H", 0.6667, 0.6667, 0.341], ["H", 0.6667, 0.1667, 0.341], ["H", 0.8333, 0.5, 0.341], ["H", 0.0, 0.8333, 0.341], ["H", 1.0, 0.3333, 0.341], ["Ga", 0.0009, 0.5007, 0.9983], ["Ga", 0.1619, 0.8278, 0.0011], ["Ga", 0.9944, 0.9852, 0.9973], ["Ga", 0.1611, 0.3274, 0.0065], ["Ga", 0.3301, 0.6644, 0.9978], ["Ga", 0.3389, 0.1725, 0.9975], ["Ga", 0.4977, 0.5056, 0.0011], ["Ga", 0.6637, 0.8284, 0.0079], ["Ga", 0.4881, 0.9935, 0.0014], ["Ga", 0.6698, 0.3232, 0.0013], ["Ga", 0.8293, 0.6561, 0.0017], ["Ga", 0.8228, 0.1535, 0.0002], ["N", 0.1671, 0.6637, 0.0139], ["N", 0.3259, 0.0009, 0.014], ["N", 0.1622, 0.1589, 0.0113], ["N", 0.3267, 0.4965, 0.0139], ["N", 0.4962, 0.829, 0.0138], ["N", 0.5048, 0.338, 0.0126], ["N", 0.6667, 0.664, 0.0157], ["N", 0.835, 0.9945, 0.0137], ["N", 0.6602, 0.1547, 0.0152], ["N", 0.8332, 0.4916, 0.0144], ["N", 0.9945, 0.8258, 0.0144], ["N", 0.9919, 0.3252, 0.0124], ["Ga", 0.1666, 0.6663, 0.0551], ["Ga", 0.332, 0.0003, 0.0553], ["Ga", 0.1665, 0.1635, 0.0551], ["Ga", 0.3338, 0.5015, 0.0561], ["Ga", 0.4977, 0.833, 0.0561], ["Ga", 0.5008, 0.3335, 0.0548], ["Ga", 0.6674, 0.6651, 0.057], ["Ga", 0.8358, 0.0011, 0.056], ["Ga", 0.6657, 0.1653, 0.0561], ["Ga", 0.8338, 0.4988, 0.0556], ["Ga", 0.9996, 0.8326, 0.0555], ["Ga", 0.9975, 0.3332, 0.0555], ["N", 0.0, 0.5, 0.069], ["N", 0.1667, 0.8333, 0.069], ["N", 0.0, 0.0, 0.069], ["N", 0.1667, 0.3333, 0.069], ["N", 0.3333, 0.6667, 0.069], ["N", 0.3333, 0.1667, 0.069], ["N", 0.5, 0.5, 0.069], ["N", 0.6667, 0.8333, 0.069], ["N", 0.5, 0.0, 0.069], ["N", 0.6667, 0.3333, 0.069], ["N", 0.8333, 0.6667, 0.069], ["N", 0.8333, 0.1667, 0.069], ["Ga", 0.0, 0.5, 0.1106], ["Ga", 0.1667, 0.8333, 0.1106], ["Ga", 0.0, 0.0, 0.1106], ["Ga", 0.1667, 0.3333, 0.1106], ["Ga", 0.3333, 0.6667, 0.1106], ["Ga", 0.3333, 0.1667, 0.1106], ["Ga", 0.5, 0.5, 0.1106], ["Ga", 0.6667, 0.8333, 0.1106], ["Ga", 0.5, 0.0, 0.1106], ["Ga", 0.6667, 0.3333, 0.1106], ["Ga", 0.8333, 0.6667, 0.1106], ["Ga", 0.8333, 0.1667, 0.1106], ["N", 0.1667, 0.6667, 0.1243], ["N", 0.3333, 1.0, 0.1243], ["N", 0.1667, 0.1667, 0.1243], ["N", 0.3333, 0.5, 0.1243], ["N", 0.5, 0.8333, 0.1243], ["N", 0.5, 0.3333, 0.1243], ["N", 0.6667, 0.6667, 0.1243], ["N", 0.8333, 1.0, 0.1243], ["N", 0.6667, 0.1667, 0.1243], ["N", 0.8333, 0.5, 0.1243], ["N", 0.0, 0.8333, 0.1243], ["N", 1.0, 0.3333, 0.1243], ["Ga", 0.1667, 0.6667, 0.166], ["Ga", 0.3333, 1.0, 0.166], ["Ga", 0.1667, 0.1667, 0.166], ["Ga", 0.3333, 0.5, 0.166], ["Ga", 0.5, 0.8333, 0.166], ["Ga", 0.5, 0.3333, 0.166], ["Ga", 0.6667, 0.6667, 0.166], ["Ga", 0.8333, 1.0, 0.166], ["Ga", 0.6667, 0.1667, 0.166], ["Ga", 0.8333, 0.5, 0.166], ["Ga", 0.0, 0.8333, 0.166], ["Ga", 1.0, 0.3333, 0.166], ["N", 0.0, 0.5, 0.1796], ["N", 0.1667, 0.8333, 0.1796], ["N", 0.0, 0.0, 0.1796], ["N", 0.1667, 0.3333, 0.1796], ["N", 0.3333, 0.6667, 0.1796], ["N", 0.3333, 0.1667, 0.1796], ["N", 0.5, 0.5, 0.1796], ["N", 0.6667, 0.8333, 0.1796], ["N", 0.5, 0.0, 0.1796], ["N", 0.6667, 0.3333, 0.1796], ["N", 0.8333, 0.6667, 0.1796], ["N", 0.8333, 0.1667, 0.1796], ["Ga", 0.0, 0.5, 0.2213], ["Ga", 0.1667, 0.8333, 0.2213], ["Ga", 0.0, 0.0, 0.2213], ["Ga", 0.1667, 0.3333, 0.2213], ["Ga", 0.3333, 0.6667, 0.2213], ["Ga", 0.3333, 0.1667, 0.2213], ["Ga", 0.5, 0.5, 0.2213], ["Ga", 0.6667, 0.8333, 0.2213], ["Ga", 0.5, 0.0, 0.2213], ["Ga", 0.6667, 0.3333, 0.2213], ["Ga", 0.8333, 0.6667, 0.2213], ["Ga", 0.8333, 0.1667, 0.2213], ["N", 0.1667, 0.6667, 0.2349], ["N", 0.3333, 1.0, 0.2349], ["N", 0.1667, 0.1667, 0.2349], ["N", 0.3333, 0.5, 0.2349], ["N", 0.5, 0.8333, 0.2349], ["N", 0.5, 0.3333, 0.2349], ["N", 0.6667, 0.6667, 0.2349], ["N", 0.8333, 1.0, 0.2349], ["N", 0.6667, 0.1667, 0.2349], ["N", 0.8333, 0.5, 0.2349], ["N", 0.0, 0.8333, 0.2349], ["N", 1.0, 0.3333, 0.2349], ["H", 0.3333, 1.0, 0.2566], ["H", 0.1667, 0.1667, 0.2566], ["H", 0.3333, 0.5, 0.2566], ["H", 0.5, 0.8333, 0.2566], ["H", 0.6667, 0.6667, 0.2566], ["H", 0.6667, 0.1667, 0.2566], ["H", 0.8333, 0.5, 0.2566], ["H", 0.0, 0.8333, 0.2566], ["H", 1.0, 0.3333, 0.2566], ["O", 0.3506, 0.669, 0.64], ["O", 0.0958, 0.8051, 0.8522], ["O", 0.8107, 0.1477, 0.6346], ["O", 0.7352, 0.4049, 0.9087], ["O", 0.031, 0.2391, 0.8496], ["Ga", 0.3509, 0.0295, 0.6524], ["O", 0.9685, 0.944, 0.9585], ["La", 0.5283, 0.4491, 0.7691], ["O", 0.9974, 0.5434, 0.7464], ["O", 0.6291, 0.0523, 0.8247], ["O", 0.2044, 0.8571, 0.6406], ["O", 0.334, 0.1705, 0.6342], ["O", 0.843, 0.6507, 0.6389], ["La", 0.723, 0.3693, 0.8646], ["O", 0.1927, 0.3474, 0.6335], ["O", 0.9291, 0.0016, 0.8161], ["La", 0.5216, 0.9265, 0.8733], ["La", 0.0074, 0.2594, 0.6631], ["La", 0.6086, 0.6459, 0.8747], ["O", 0.2823, 0.3305, 0.7552], ["O", 0.5121, 0.0371, 0.6378], ["O", 0.243, 0.1556, 0.8323], ["O", 0.0029, 0.1931, 0.9123], ["La", 0.2115, 0.4897, 0.7445], ["O", 0.3798, 0.4294, 0.8133], ["La", 0.6374, 0.8648, 0.7967], ["O", 0.4981, 0.7236, 0.8371], ["La", 0.9049, 0.333, 0.9271], ["Ga", 0.9357, 0.0458, 0.8543], ["O", 0.2185, 0.5806, 0.7938], ["Ga", 0.2074, 0.9924, 0.8496], ["O", 0.0001, 0.2901, 0.7673], ["O", 0.6709, 0.3495, 0.6377], ["O", 0.779, 0.2675, 0.733], ["O", 0.8035, 0.3148, 0.6773], ["O", 0.3477, 0.6865, 0.9598], ["La", 0.8589, 0.8479, 0.6653], ["Ga", 0.5076, 0.6576, 0.6487], ["O", 0.764, 0.9393, 0.8706], ["O", 0.08, 0.4501, 0.6988], ["O", 0.8799, 0.5664, 0.6922], ["La", 0.1916, 0.68, 0.6754], ["O", 0.6684, 0.0314, 0.6919], ["Ga", 0.041, 0.4144, 0.8517], ["La", 0.1865, 0.6652, 0.9235], ["O", 0.6715, 0.1071, 0.9096], ["O", 0.232, 0.4835, 0.9216], ["O", 0.3884, 0.0243, 0.8472], ["O", 0.8229, 0.8585, 0.7143], ["La", 0.8796, 0.0917, 0.7315], ["O", 0.2329, 0.5082, 0.8545], ["O", 0.3233, 0.7175, 0.7183], ["La", 0.5823, 0.4251, 0.6914], ["La", 0.8871, 0.7004, 0.7383], ["La", 0.8306, 0.3473, 0.7787], ["O", 0.4987, 0.2737, 0.7326], ["O", 0.0199, 0.5025, 0.9602], ["La", 0.5444, 0.0853, 0.7264], ["O", 0.0533, 0.7794, 0.9128], ["O", 0.7841, 0.7879, 0.7767], ["O", 0.8174, 0.7642, 0.9098], ["Ga", 0.4262, 0.6062, 0.9341], ["O", 0.7825, 0.1058, 0.9621], ["O", 0.0571, 0.9947, 0.8749], ["O", 0.0129, 0.5089, 0.6388], ["O", 0.9824, 0.4513, 0.8852], ["O", 0.6579, 0.9677, 0.7529], ["O", 0.0429, 0.1332, 0.6977], ["O", 0.0527, 0.0636, 0.7609], ["O", 0.3632, 0.2092, 0.959], ["Ga", 0.906, 0.4261, 0.7113], ["O", 0.1408, 0.8195, 0.9625], ["Ga", 0.9624, 0.9185, 0.7852], ["La", 0.5929, 0.4274, 0.9401], ["O", 0.5213, 0.3884, 0.863], ["Ga", 0.3302, 0.3236, 0.6486], ["Ga", 0.4245, 0.3054, 0.8312], ["O", 0.4866, 0.487, 0.6344], ["La", 0.2272, 0.7922, 0.759], ["O", 0.343, 0.328, 0.6867], ["Ga", 0.3384, 0.577, 0.8205], ["La", 0.8154, 0.9742, 0.9208], ["La", 0.1325, 0.2407, 0.797], ["Ga", 0.843, 0.4842, 0.653], ["O", 0.5702, 0.6392, 0.6827], ["O", 0.5401, 0.2678, 0.8087], ["O", 0.8138, 0.6317, 0.8595], ["La", 0.9434, 0.649, 0.8181], ["O", 0.9162, 0.4247, 0.8275], ["O", 0.9966, 0.0282, 0.6376], ["O", 0.3852, 0.0672, 0.6897], ["O", 0.5367, 0.7612, 0.9094], ["O", 0.6475, 0.569, 0.7298], ["La", 0.5775, 0.7536, 0.7239], ["Ga", 0.6783, 0.1361, 0.6598], ["La", 0.2341, 0.1327, 0.7205], ["O", 0.4792, 0.6467, 0.7669], ["O", 0.7808, 0.5251, 0.7827], ["Ga", 0.4859, 0.0769, 0.8115], ["O", 0.3465, 0.8926, 0.9049], ["O", 0.6669, 0.8122, 0.6356], ["La", 0.2691, 0.0011, 0.9326], ["O", 0.4623, 0.4851, 0.909], ["O", 0.1368, 0.8663, 0.7259], ["O", 0.6825, 0.2904, 0.9625], ["O", 0.8096, 0.6252, 0.9633], ["O", 0.4176, 0.9904, 0.7772], ["Ga", 0.6251, 0.111, 0.9468], ["La", 0.2158, 0.3301, 0.8899], ["Ga", 0.9367, 0.7713, 0.9423], ["O", 0.5154, 0.5658, 0.9643], ["O", 0.4587, 0.9969, 0.9626], ["O", 0.0612, 0.8246, 0.7864], ["Ga", 0.9583, 0.7858, 0.8809]]}, "structure_after_r2scan": {"lattice_angstrom": [[9.567, 5.524, 0.0], [-9.567, 5.524, 0.0], [0.0, 0.0, 46.949]], "sites_fractional": [["Ga", 0.0015, 0.4995, 0.5985], ["Ga", 0.1689, 0.8346, 0.6005], ["Ga", 0.0016, 0.0048, 0.6002], ["Ga", 0.1713, 0.3359, 0.5943], ["Ga", 0.3336, 0.6686, 0.6002], ["Ga", 0.3336, 0.1651, 0.5944], ["Ga", 0.5025, 0.5005, 0.5953], ["Ga", 0.6689, 0.8341, 0.5963], ["Ga", 0.5055, 0.0044, 0.5978], ["Ga", 0.6655, 0.3369, 0.5987], ["Ga", 0.8369, 0.6651, 0.5992], ["Ga", 0.8298, 0.1631, 0.5962], ["N", 0.1682, 0.668, 0.5856], ["N", 0.3353, 0.9979, 0.5842], ["N", 0.1667, 0.1655, 0.583], ["N", 0.337, 0.5065, 0.5831], ["N", 0.5001, 0.8352, 0.5847], ["N", 0.4999, 0.3333, 0.5829], ["N", 0.6713, 0.6663, 0.5837], ["N", 0.835, 0.9995, 0.5833], ["N", 0.6671, 0.1712, 0.5837], ["N", 0.8358, 0.5, 0.5841], ["N", 0.0034, 0.8363, 0.586], ["N", 0.0002, 0.3323, 0.5842], ["Ga", 0.1672, 0.6672, 0.5435], ["Ga", 0.3333, 0.9985, 0.5426], ["Ga", 0.1655, 0.1654, 0.5419], ["Ga", 0.3343, 0.5021, 0.542], ["Ga", 0.4994, 0.8333, 0.5429], ["Ga", 0.5008, 0.3336, 0.5418], ["Ga", 0.6683, 0.6668, 0.5424], ["Ga", 0.8342, 0.9998, 0.5423], ["Ga", 0.6664, 0.1676, 0.5424], ["Ga", 0.8336, 0.5002, 0.5429], ["Ga", 0.0006, 0.8339, 0.5438], ["Ga", 0.9994, 0.3336, 0.5424], ["N", 0.0, 0.5, 0.5287], ["N", 0.1667, 0.8333, 0.5287], ["N", 0.0, 0.0, 0.5287], ["N", 0.1667, 0.3333, 0.5287], ["N", 0.3333, 0.6667, 0.5287], ["N", 0.3333, 0.1667, 0.5287], ["N", 0.5, 0.5, 0.5287], ["N", 0.6667, 0.8333, 0.5287], ["N", 0.5, 0.0, 0.5287], ["N", 0.6667, 0.3333, 0.5287], ["N", 0.8333, 0.6667, 0.5287], ["N", 0.8333, 0.1667, 0.5287], ["Ga", 0.0, 0.5, 0.487], ["Ga", 0.1667, 0.8333, 0.487], ["Ga", 0.0, 0.0, 0.487], ["Ga", 0.1667, 0.3333, 0.487], ["Ga", 0.3333, 0.6667, 0.487], ["Ga", 0.3333, 0.1667, 0.487], ["Ga", 0.5, 0.5, 0.487], ["Ga", 0.6667, 0.8333, 0.487], ["Ga", 0.5, 0.0, 0.487], ["Ga", 0.6667, 0.3333, 0.487], ["Ga", 0.8333, 0.6667, 0.487], ["Ga", 0.8333, 0.1667, 0.487], ["N", 0.1667, 0.6667, 0.4733], ["N", 0.3333, 1.0, 0.4733], ["N", 0.1667, 0.1667, 0.4733], ["N", 0.3333, 0.5, 0.4733], ["N", 0.5, 0.8333, 0.4733], ["N", 0.5, 0.3333, 0.4733], ["N", 0.6667, 0.6667, 0.4733], ["N", 0.8333, 1.0, 0.4733], ["N", 0.6667, 0.1667, 0.4733], ["N", 0.8333, 0.5, 0.4733], ["N", 0.0, 0.8333, 0.4733], ["N", 1.0, 0.3333, 0.4733], ["Ga", 0.1667, 0.6667, 0.4317], ["Ga", 0.3333, 1.0, 0.4317], ["Ga", 0.1667, 0.1667, 0.4317], ["Ga", 0.3333, 0.5, 0.4317], ["Ga", 0.5, 0.8333, 0.4317], ["Ga", 0.5, 0.3333, 0.4317], ["Ga", 0.6667, 0.6667, 0.4317], ["Ga", 0.8333, 1.0, 0.4317], ["Ga", 0.6667, 0.1667, 0.4317], ["Ga", 0.8333, 0.5, 0.4317], ["Ga", 0.0, 0.8333, 0.4317], ["Ga", 1.0, 0.3333, 0.4317], ["N", 0.0, 0.5, 0.418], ["N", 0.1667, 0.8333, 0.418], ["N", 0.0, 0.0, 0.418], ["N", 0.1667, 0.3333, 0.418], ["N", 0.3333, 0.6667, 0.418], ["N", 0.3333, 0.1667, 0.418], ["N", 0.5, 0.5, 0.418], ["N", 0.6667, 0.8333, 0.418], ["N", 0.5, 0.0, 0.418], ["N", 0.6667, 0.3333, 0.418], ["N", 0.8333, 0.6667, 0.418], ["N", 0.8333, 0.1667, 0.418], ["Ga", 0.0, 0.5, 0.3763], ["Ga", 0.1667, 0.8333, 0.3763], ["Ga", 0.0, 0.0, 0.3763], ["Ga", 0.1667, 0.3333, 0.3763], ["Ga", 0.3333, 0.6667, 0.3763], ["Ga", 0.3333, 0.1667, 0.3763], ["Ga", 0.5, 0.5, 0.3763], ["Ga", 0.6667, 0.8333, 0.3763], ["Ga", 0.5, 0.0, 0.3763], ["Ga", 0.6667, 0.3333, 0.3763], ["Ga", 0.8333, 0.6667, 0.3763], ["Ga", 0.8333, 0.1667, 0.3763], ["N", 0.1667, 0.6667, 0.3627], ["N", 0.3333, 1.0, 0.3627], ["N", 0.1667, 0.1667, 0.3627], ["N", 0.3333, 0.5, 0.3627], ["N", 0.5, 0.8333, 0.3627], ["N", 0.5, 0.3333, 0.3627], ["N", 0.6667, 0.6667, 0.3627], ["N", 0.8333, 1.0, 0.3627], ["N", 0.6667, 0.1667, 0.3627], ["N", 0.8333, 0.5, 0.3627], ["N", 0.0, 0.8333, 0.3627], ["N", 1.0, 0.3333, 0.3627], ["H", 0.3333, 1.0, 0.341], ["H", 0.1667, 0.1667, 0.341], ["H", 0.3333, 0.5, 0.341], ["H", 0.5, 0.8333, 0.341], ["H", 0.6667, 0.6667, 0.341], ["H", 0.6667, 0.1667, 0.341], ["H", 0.8333, 0.5, 0.341], ["H", 0.0, 0.8333, 0.341], ["H", 1.0, 0.3333, 0.341], ["Ga", 0.0054, 0.5087, 0.9986], ["Ga", 0.1699, 0.8365, 0.9997], ["Ga", 0.9944, 0.9859, 0.9962], ["Ga", 0.1642, 0.3294, 0.0058], ["Ga", 0.3329, 0.6667, 0.9993], ["Ga", 0.3418, 0.1728, 0.9964], ["Ga", 0.4987, 0.5051, 0.9992], ["Ga", 0.6646, 0.8309, 0.007], ["Ga", 0.495, 0.9971, 0.9993], ["Ga", 0.6701, 0.327, 0.9999], ["Ga", 0.8294, 0.657, 0.0012], ["Ga", 0.8268, 0.1594, 0.9985], ["N", 0.1713, 0.671, 0.0143], ["N", 0.3346, 0.0061, 0.0137], ["N", 0.1635, 0.1594, 0.0109], ["N", 0.3299, 0.4976, 0.014], ["N", 0.4992, 0.8327, 0.0144], ["N", 0.5051, 0.3389, 0.0123], ["N", 0.666, 0.6655, 0.015], ["N", 0.8362, 0.9979, 0.0128], ["N", 0.6649, 0.16, 0.0143], ["N", 0.8342, 0.4938, 0.0143], ["N", 0.997, 0.8274, 0.0134], ["N", 0.996, 0.3305, 0.012], ["Ga", 0.1671, 0.6677, 0.0551], ["Ga", 0.3335, 0.001, 0.0547], ["Ga", 0.1667, 0.1634, 0.0546], ["Ga", 0.3343, 0.5014, 0.0558], ["Ga", 0.4982, 0.8339, 0.056], ["Ga", 0.5009, 0.3337, 0.0542], ["Ga", 0.6669, 0.6651, 0.0563], ["Ga", 0.8358, 0.0016, 0.0553], ["Ga", 0.6659, 0.1657, 0.0552], ["Ga", 0.8335, 0.4986, 0.0553], ["Ga", 0.0001, 0.8326, 0.0547], ["Ga", 0.9977, 0.3336, 0.055], ["N", 0.0, 0.5, 0.069], ["N", 0.1667, 0.8333, 0.069], ["N", 0.0, 0.0, 0.069], ["N", 0.1667, 0.3333, 0.069], ["N", 0.3333, 0.6667, 0.069], ["N", 0.3333, 0.1667, 0.069], ["N", 0.5, 0.5, 0.069], ["N", 0.6667, 0.8333, 0.069], ["N", 0.5, 0.0, 0.069], ["N", 0.6667, 0.3333, 0.069], ["N", 0.8333, 0.6667, 0.069], ["N", 0.8333, 0.1667, 0.069], ["Ga", 0.0, 0.5, 0.1106], ["Ga", 0.1667, 0.8333, 0.1106], ["Ga", 0.0, 0.0, 0.1106], ["Ga", 0.1667, 0.3333, 0.1106], ["Ga", 0.3333, 0.6667, 0.1106], ["Ga", 0.3333, 0.1667, 0.1106], ["Ga", 0.5, 0.5, 0.1106], ["Ga", 0.6667, 0.8333, 0.1106], ["Ga", 0.5, 0.0, 0.1106], ["Ga", 0.6667, 0.3333, 0.1106], ["Ga", 0.8333, 0.6667, 0.1106], ["Ga", 0.8333, 0.1667, 0.1106], ["N", 0.1667, 0.6667, 0.1243], ["N", 0.3333, 1.0, 0.1243], ["N", 0.1667, 0.1667, 0.1243], ["N", 0.3333, 0.5, 0.1243], ["N", 0.5, 0.8333, 0.1243], ["N", 0.5, 0.3333, 0.1243], ["N", 0.6667, 0.6667, 0.1243], ["N", 0.8333, 1.0, 0.1243], ["N", 0.6667, 0.1667, 0.1243], ["N", 0.8333, 0.5, 0.1243], ["N", 0.0, 0.8333, 0.1243], ["N", 1.0, 0.3333, 0.1243], ["Ga", 0.1667, 0.6667, 0.166], ["Ga", 0.3333, 1.0, 0.166], ["Ga", 0.1667, 0.1667, 0.166], ["Ga", 0.3333, 0.5, 0.166], ["Ga", 0.5, 0.8333, 0.166], ["Ga", 0.5, 0.3333, 0.166], ["Ga", 0.6667, 0.6667, 0.166], ["Ga", 0.8333, 1.0, 0.166], ["Ga", 0.6667, 0.1667, 0.166], ["Ga", 0.8333, 0.5, 0.166], ["Ga", 0.0, 0.8333, 0.166], ["Ga", 1.0, 0.3333, 0.166], ["N", 0.0, 0.5, 0.1796], ["N", 0.1667, 0.8333, 0.1796], ["N", 0.0, 0.0, 0.1796], ["N", 0.1667, 0.3333, 0.1796], ["N", 0.3333, 0.6667, 0.1796], ["N", 0.3333, 0.1667, 0.1796], ["N", 0.5, 0.5, 0.1796], ["N", 0.6667, 0.8333, 0.1796], ["N", 0.5, 0.0, 0.1796], ["N", 0.6667, 0.3333, 0.1796], ["N", 0.8333, 0.6667, 0.1796], ["N", 0.8333, 0.1667, 0.1796], ["Ga", 0.0, 0.5, 0.2213], ["Ga", 0.1667, 0.8333, 0.2213], ["Ga", 0.0, 0.0, 0.2213], ["Ga", 0.1667, 0.3333, 0.2213], ["Ga", 0.3333, 0.6667, 0.2213], ["Ga", 0.3333, 0.1667, 0.2213], ["Ga", 0.5, 0.5, 0.2213], ["Ga", 0.6667, 0.8333, 0.2213], ["Ga", 0.5, 0.0, 0.2213], ["Ga", 0.6667, 0.3333, 0.2213], ["Ga", 0.8333, 0.6667, 0.2213], ["Ga", 0.8333, 0.1667, 0.2213], ["N", 0.1667, 0.6667, 0.2349], ["N", 0.3333, 1.0, 0.2349], ["N", 0.1667, 0.1667, 0.2349], ["N", 0.3333, 0.5, 0.2349], ["N", 0.5, 0.8333, 0.2349], ["N", 0.5, 0.3333, 0.2349], ["N", 0.6667, 0.6667, 0.2349], ["N", 0.8333, 1.0, 0.2349], ["N", 0.6667, 0.1667, 0.2349], ["N", 0.8333, 0.5, 0.2349], ["N", 0.0, 0.8333, 0.2349], ["N", 1.0, 0.3333, 0.2349], ["H", 0.3333, 1.0, 0.2566], ["H", 0.1667, 0.1667, 0.2566], ["H", 0.3333, 0.5, 0.2566], ["H", 0.5, 0.8333, 0.2566], ["H", 0.6667, 0.6667, 0.2566], ["H", 0.6667, 0.1667, 0.2566], ["H", 0.8333, 0.5, 0.2566], ["H", 0.0, 0.8333, 0.2566], ["H", 1.0, 0.3333, 0.2566], ["O", 0.3445, 0.6695, 0.6402], ["O", 0.077, 0.8061, 0.8524], ["O", 0.8108, 0.1413, 0.6348], ["O", 0.7701, 0.4321, 0.9089], ["O", 0.0249, 0.2374, 0.8453], ["Ga", 0.35, 0.0247, 0.6522], ["O", 0.9645, 0.9427, 0.9572], ["La", 0.5326, 0.4307, 0.7708], ["O", 0.986, 0.5116, 0.7458], ["O", 0.6494, 0.0758, 0.8203], ["O", 0.2027, 0.8555, 0.6399], ["O", 0.3362, 0.1682, 0.6344], ["O", 0.848, 0.6539, 0.6386], ["La", 0.7413, 0.3516, 0.8666], ["O", 0.1896, 0.3379, 0.6333], ["O", 0.9634, 0.0005, 0.817], ["La", 0.5163, 0.9309, 0.8708], ["La", 0.0079, 0.2732, 0.663], ["La", 0.5909, 0.6463, 0.8731], ["O", 0.2952, 0.3312, 0.7556], ["O", 0.5133, 0.0353, 0.6378], ["O", 0.2554, 0.1558, 0.8444], ["O", 0.0177, 0.2058, 0.914], ["La", 0.1751, 0.4411, 0.7378], ["O", 0.4019, 0.4246, 0.8167], ["La", 0.6769, 0.8786, 0.8016], ["O", 0.5026, 0.7371, 0.8368], ["La", 0.937, 0.368, 0.9281], ["Ga", 0.9423, 0.0479, 0.8536], ["O", 0.2281, 0.5585, 0.7866], ["Ga", 0.2228, 0.9792, 0.8522], ["O", 0.9957, 0.262, 0.7716], ["O", 0.6629, 0.3634, 0.6372], ["O", 0.7827, 0.2445, 0.7334], ["O", 0.7786, 0.293, 0.6777], ["O", 0.3595, 0.6879, 0.9617], ["La", 0.8387, 0.8343, 0.665], ["Ga", 0.4987, 0.66, 0.6502], ["O", 0.759, 0.9471, 0.8666], ["O", 0.0668, 0.461, 0.695], ["O", 0.8564, 0.5477, 0.6923], ["La", 0.1889, 0.7074, 0.6828], ["O", 0.6668, 0.0034, 0.6921], ["Ga", 0.0508, 0.4258, 0.8447], ["La", 0.225, 0.7221, 0.9276], ["O", 0.6788, 0.1239, 0.9063], ["O", 0.2144, 0.5039, 0.9205], ["O", 0.3775, 0.9797, 0.8382], ["O", 0.8385, 0.8538, 0.7153], ["La", 0.8822, 0.0722, 0.7343], ["O", 0.2392, 0.505, 0.8452], ["O", 0.3299, 0.6924, 0.722], ["La", 0.5876, 0.4317, 0.6909], ["La", 0.8923, 0.6849, 0.7385], ["La", 0.829, 0.3262, 0.7805], ["O", 0.5019, 0.2656, 0.7301], ["O", 0.036, 0.5391, 0.9612], ["La", 0.5473, 0.0737, 0.7256], ["O", 0.0285, 0.7679, 0.9143], ["O", 0.8162, 0.7833, 0.7806], ["O", 0.7838, 0.7602, 0.9109], ["Ga", 0.409, 0.5967, 0.9331], ["O", 0.8019, 0.1328, 0.9596], ["O", 0.0285, 0.9892, 0.8814], ["O", 0.9971, 0.4904, 0.638], ["O", 0.9872, 0.424, 0.8809], ["O", 0.6592, 0.949, 0.7559], ["O", 0.0691, 0.2009, 0.7058], ["O", 0.0813, 0.0612, 0.7607], ["O", 0.361, 0.2069, 0.958], ["Ga", 0.8882, 0.4073, 0.711], ["O", 0.1776, 0.859, 0.9615], ["Ga", 0.9978, 0.9209, 0.7854], ["La", 0.5921, 0.4263, 0.9343], ["O", 0.5429, 0.3727, 0.868], ["Ga", 0.3323, 0.3226, 0.6481], ["Ga", 0.4362, 0.2984, 0.8367], ["O", 0.4837, 0.491, 0.6351], ["La", 0.2375, 0.7613, 0.7621], ["O", 0.3473, 0.3227, 0.6861], ["Ga", 0.3744, 0.588, 0.8112], ["La", 0.8263, 0.9974, 0.917], ["La", 0.1541, 0.2457, 0.7989], ["Ga", 0.8373, 0.4797, 0.6526], ["O", 0.5754, 0.6493, 0.6834], ["O", 0.5275, 0.2548, 0.8087], ["O", 0.7969, 0.6497, 0.8592], ["La", 0.9044, 0.6522, 0.8162], ["O", 0.9178, 0.4459, 0.8258], ["O", 0.9929, 0.0175, 0.6389], ["O", 0.367, 0.0292, 0.6905], ["O", 0.4877, 0.7552, 0.906], ["O", 0.6427, 0.5651, 0.7316], ["La", 0.5751, 0.7384, 0.7287], ["Ga", 0.6751, 0.1097, 0.6609], ["La", 0.2505, 0.1447, 0.721], ["O", 0.5119, 0.6573, 0.7804], ["O", 0.7736, 0.5027, 0.7804], ["Ga", 0.4898, 0.0701, 0.8066], ["O", 0.3269, 0.9434, 0.8986], ["O", 0.6573, 0.8101, 0.6349], ["La", 0.221, 0.0252, 0.9282], ["O", 0.4415, 0.4818, 0.9069], ["O", 0.1314, 0.7993, 0.7215], ["O", 0.6785, 0.299, 0.9611], ["O", 0.7948, 0.6188, 0.9634], ["O", 0.4211, 0.9921, 0.7717], ["Ga", 0.6359, 0.1266, 0.9443], ["La", 0.2037, 0.3504, 0.8862], ["Ga", 0.9001, 0.7612, 0.9401], ["O", 0.5025, 0.5457, 0.9617], ["O", 0.4829, 0.9903, 0.9607], ["O", 0.0773, 0.809, 0.7858], ["Ga", 0.9447, 0.7861, 0.881]]}, "definitions": "The barrier for holes is the channel's valence edge less the insulator's, and that for electrons is the insulator's conduction edge less the channel's. By our own rule, the glass's valence edge passes over one filled level for every 20 anions, which in oxides usually puts it 0.2 to 0.7 eV under the highest, and with nitrogen can put it further. Its conduction edge passes over up to as many empty levels that are spread over fewer than ten atoms.", "run_times": ["r²SCAN and HSE06 on the channel's crystal (4 atoms): 11 s on 16 vCPUs (Intel Xeon).", "melt, quench and vibrations of the glass with PET-MAD, 6 runs (100 atoms): 925 to 2,149 s each on 4 vCPUs (AMD EPYC, Intel Xeon).", "r²SCAN relaxation of the glass in the DFT code, 6 runs (100 atoms): 144 to 600 s each on 16 vCPUs (AMD EPYC).", "levels of the glass in the DFT code, once with HSE06 and twice with dielectric-dependent PBE0, 6 runs (100 atoms): 343 to 1,923 s each on 16 vCPUs (AMD EPYC, Intel Xeon).", "melt and quench of the insulator on the channel with PET-MAD, 10 runs (282 atoms): 697 to 1,788 s each on 16 vCPUs (AMD EPYC, Intel Xeon).", "r²SCAN relaxation of the stack in the DFT code, 10 runs (372 atoms): 405 to 843 s each on 16 vCPUs (AMD EPYC, Intel Xeon)."]}